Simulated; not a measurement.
{"formula": "Rb2POF5", "space_group": "I4mm", "property": "effective masses", "method": {"name": "r²SCAN without spin–orbit coupling or phonons, as the bare bands' conductivity masses, averaged over each edge's carriers at 300 K", "program": "The DFT code and BoltzTraP2 26.3.1", "known_error": "We have no test on bands as narrow as its holes', whose masses depend strongly on the functional, and whose real carriers often hop as small polarons, while in our tests the electrons' masses of 12 semiconductors were 8% off HSE06's."}, "notes": ["A carrier's mass is the harmonic mean over directions.", "The distance to the next band is the least at one k-point, among the states within 0.1 eV of the edge.", "Values are capped at 50 mₑ. A heavier mass is only rough, and the interpolation's noise can make it far too light.", "The remaining notes are on the crystal's structure and ground state.", "The gap of a halide in r²SCAN is typically 25 to 35% too narrow, by our tests."], "values": {"electron_mass_mₑ": 0.57, "electron_density_of_states_mass_mₑ": 0.57, "effective_density_of_conduction_states_at_300_K_per_cm3": 1.1e+19, "conduction_bottom_at": "Γ", "distance_to_the_next_conduction_band_eV": 2.77, "hole_mass_mₑ": 7.9, "hole_masses_by_direction_mₑ": {"in the ab plane": 5.3, "along c": "over 50"}, "hole_density_of_states_mass_mₑ": 28, "effective_density_of_valence_states_at_300_K_per_cm3": 3.7e+21, "valence_top_at": "Γ", "distance_to_the_next_valence_band_eV": 0.0}, "structure": {"cell": {"a": 5.787, "c": 8.919}, "sites": [["Rb", "4b", 0, 0.5, 0], ["P", "2a", 0, 0, 0.2352], ["O", "2a", 0, 0, 0.0647], ["F", "2a", 0, 0, 0.4293], ["F", "8c", 0.2036, 0.2036, 0.2571]], "relaxed_in": "r²SCAN", "starting_structure": "a calculated one from the Open Quantum Materials Database"}, "ground_state": {"method": "r²SCAN", "program": "dft", "energy_above_hull_meV_per_atom": 47, "magnetic_order": "none"}, "notes_on_the_results": {"notes": ["Holes, whose edge lies at Γ: 5.32 mₑ in the ab plane and 240 along c, with a harmonic mean of 7.89. Their density-of-states mass, with all bands and valleys, is 28.1 mₑ. Two bands meet at the edge, to within 5 meV."]}, "run_times": {"this_property": ["r²SCAN single point with band energies, 3 runs (9 atoms, 75 k-points): from 9 s (bands at 1 k-point) to 35 s (bands at 155 k-points) on 4 vCPUs (Intel Xeon), summing to 59 s.", "r²SCAN single point with band energies, 3 runs (9 atoms, 75 k-points): from 16 s (bands at 203 k-points) to 37 s (bands at 320 k-points) on 16 vCPUs (Intel Xeon), summing to 74 s.", "BoltzTraP2, band interpolation and Boltzmann transport (9 atoms, 3 bands, 370 irreducible k-points): 5 s on 4 vCPUs (AMD EPYC).", "Together these used 24 vCPU-minutes."]}}